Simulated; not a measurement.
{"formula": "Ba3CaAu", "space_group": "Pm-3m", "property": "plasma frequency and Fermi velocity", "method": {"name": "r²SCAN", "program": "The DFT code and BoltzTraP2 26.3.1", "known_error": "In our tests on 28 metals, its plasma frequencies missed the measured ones by 13% in the median and were mostly too high, most of all in the magnets Fe and FeSn, at 1.7 and 2.6 times the measured."}, "notes": ["BoltzTraP2 interpolated the bands from 231 irreducible k-points. The sums over the Fermi surface are at 300 K, without spin–orbit coupling. The plasma frequency is Drude's, unscreened. All electrons are taken to have one mean free path λ, which isn't calculated. Correlations that make electrons heavier are left out."], "structure": {"cell": {"a": 6.458}, "sites": [["Ba", "3c", 0, 0.5, 0.5], ["Ca", "1a", 0, 0, 0], ["Au", "1b", 0.5, 0.5, 0.5]], "relaxed_in": "r²SCAN", "starting_structure": "a calculated one from the Alexandria database"}, "values": {"plasma_frequency_eV": 2.42, "rms_fermi_velocity_1e5_m_per_s": 4.12, "resistivity_times_mean_free_path_1e-16_ohm_m2": 36.4}, "ground_state": {"method": "r²SCAN", "program": "dft", "energy_above_hull_meV_per_atom": 68, "magnetic_order": "none"}, "notes_on_the_results": {"notes": ["On their own k-mesh, these sums have 0.71 states per eV and atom at the Fermi level."]}, "run_times": {"this_property": ["r²SCAN single point with band energies, 3 runs (5 atoms, 256 k-points): from 12 s (bands at 20 k-points) to 19 s (bands at 44 k-points) on 4 vCPUs, summing to 45 s.", "r²SCAN single point with band energies, 4 runs (5 atoms, 256 k-points): from 8 s (bands at 231 k-points) to 11 s (bands at 320 k-points) on 16 vCPUs, summing to 37 s.", "BoltzTraP2, band interpolation and Boltzmann transport, 4 runs (5 atoms, 6 bands): from 2 s (20 irreducible k-points) to 3 s (231 irreducible k-points) on 4 vCPUs (Intel Xeon), summing to 10 s.", "Together these used 14 vCPU-minutes."]}}